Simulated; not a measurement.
{"material": "Ga on AlGaAs₂(001)", "family": "semiconductors under one contact", "design": {"semiconductor": "AlGaAs2", "face": "(001)", "contact": "Ga"}, "name": "Ga on AlGaAs₂(001)", "semiconductor": "AlGaAs2", "semiconductor_face": "(001)", "contact": "Ga", "contact_structure": "α-gallium", "contact_space_group": "Cmce", "spin": "none, so any magnetic order is left out", "terminating_element": null, "segregated_element": null, "method": "Periodic cells of alternating semiconductor and contact, each with two interfaces and its own orientation of the contact, which takes the strain. The learned potential PET-MAD chose each cell's endings and arrangement. Our DFT code then relaxed all but the semiconductor's middle in r²SCAN (PAW, 480 eV). A barrier joins r²SCAN's Fermi level to the bulk's HSE06 band edges through the electrostatic potential in that middle, with spin–orbit coupling in the valence edge. It and the interface energy are means of the cell's two interfaces. The interface energy is against the bulk semiconductor and the strained contact, whose strain energy is the learned potential's, at the chemical potentials given, which are in the middle of any range that is left free, and against the pure element for any added atoms. That with no reservoir has each cell at the potentials that favour it least, of those that the two crystals allow with the difference between the two mixed elements held as given. A relaxation has settled once its forces are under 0.12 eV/Å and the next step promises under 0.03 eV, or once they are under 0.35 eV/Å and two steps have gained under 0.03 eV.", "check_against_measurements": {"summary": "The calculated electron barriers were compared with 84 published values, for cleanly laid metals and a few silicides on 16 semiconductors, and their difference between two semiconductors under one contact was 0.42 eV off (root mean square), or 0.38 eV without two partly finished cases. Diamond, SiC, GaN and ZnO were then set aside, as their barriers had been 0.6 to 1.2 eV off in separate checks of changing the contact, and on the other eleven it was 0.30 eV off, against 0.58 eV for predicting none, with barriers that were 0.16 eV too low on average, and nearly 0.4 eV on ZnS, ZnTe and CdTe. The difference between two contacts on one III–V crystal was worse than predicting none, and so was that between two nitrides or other such compounds on Si or Ge. On Ge, counting a later comparison, six of the seven contacts that were calculated under 0.35 eV measure 0.49 to 0.60. The ordered alloys, InAs, GaSb, AlSb, AlP, BP, BAs, BeTe, CdSe, the polar faces of CdS, compound contacts on any of these but Si and Ge, hole barriers, interface energies and the effect of changing the face are unchecked.", "properties": {"electron barrier": {"bar": "missed, with an error in a change of 0.42 eV, against a bar of 0.40 and 1.50 for predicting no change, once two partly finished cases are counted", "least_change_taken_as_resolved": "0.45 eV"}}, "failed": {"a barrier's change between two contacts on one III–V crystal": "an error in a change of 0.22 eV, against a bar of 0.40 and 0.17 for predicting no change", "a barrier's change between two nitrides or other such compounds on Si or Ge": "an error in a change of 0.36 eV, against a bar of 0.40 and 0.26 for predicting no change"}}, "notes": ["arsenic's chemical potential is against its layers as r²SCAN relaxed them, which lie much further apart than in grey arsenic", "every interface is clean and at 0 K; the search lets the outer 3 to 4 Å of each crystal mix, which for a reactive metal can take up most or all of the contact, as that may be only 11 Å thick", "the search is short and can miss the lowest arrangement, and the barriers have no image lowering or band bending", "the k-mesh is shifted to leave out the zone's centre, so states at a band's very edge aren't sampled; a negative barrier means that the Fermi level lies in the band, and its size is rough", "VASP supplied the band edges' small steps from the k-mesh to the true extrema, and the spin–orbit shift", "the two mixed elements' chemical potentials differ as the energies of formation of AlAs and GaAs do, or as nearly as the contact allows", "AlGaAs₂ is an ordered crystal, which stands for the alloy with equal parts", "a parent compound's calculated gap is 0.2 to 0.4 eV too narrow, so this crystal's is probably narrower than the real alloy's"], "caution": "Some of these results are doubtful; see the notes after them.", "electron_barrier_eV": 1.08, "hole_barrier_eV": 0.66, "hse06_band_gap_eV": 1.74, "interface_energy_J_per_m2": 0.8, "interface_energy_with_no_reservoir_J_per_m2": 0.8, "values_are": "means over the cells", "cells_without_a_result": 0, "barrier_standard_error_eV": 0.1, "barrier_standard_error_is": "from the 0.14 eV by which such a contact's cells usually scatter", "chemical_potentials_against_the_elements_eV": {"Al": -0.35, "Ga": 0.0, "As": -0.9}, "cells": [{"contact_face": "(110)", "contact_strains_percent": [1.9, -0.8], "area_angstrom2": 80.6, "formula": "Al20As40Ga83", "electron_barrier_eV": 1.08, "hole_barrier_eV": 0.66, "interface_energy_J_per_m2": 0.77, "rough_electron_barriers_at_the_semiconductors_upper_and_lower_faces_from_the_field_in_its_middle_eV": [1.0, 1.15], "k_mesh": [4, 4, 1], "largest_force_eV_per_angstrom": 0.086, "relaxation_settled": true, "thickest_mixed_layer_angstrom": 0.0, "contact_atoms": 59, "contact_atoms_over_3.6_angstrom_from_the_semiconductors": 44, "structure_from_the_learned_potential": {"lattice_angstrom": [[4.015, 8.029, 0.0], [-8.029, 4.015, 0.0], [-5.01, -1.631, 38.529]], "species": ["Ga", "Ga", "Ga", "Ga", "Ga", "Ga", "Ga", "Ga", "Ga", "Ga", "Ga", "Ga", "Ga", "Ga", "Ga", "Ga", "Ga", "Ga", "Ga", "As", "As", "As", "As", "As", "Al", "Al", "Al", "Al", "Al", "As", "As", "As", "As", "As", "Ga", "Ga", "Ga", "Ga", "Ga", "As", "As", "As", "As", "As", "Al", "Al", "Al", "Al", "Al", "As", "As", "As", "As", "As", "Ga", "Ga", "Ga", "Ga", "Ga", "As", "As", "As", "As", "As", "Al", "Al", "Al", "Al", "Al", "As", "As", "As", "As", "As", "Ga", "Ga", "Ga", "Ga", "Ga", "As", "As", "As", "As", "As", "Al", "Al", "Al", "Al", "Al", "As", "As", "As", "As", "As", "Ga", "Ga", "Ga", "Ga", "Ga", "Ga", "Ga", "Ga", "Ga", "Ga", "Ga", "Ga", "Ga", "Ga", "Ga", "Ga", "Ga", "Ga", "Ga", "Ga", "Ga", "Ga", "Ga", "Ga", "Ga", "Ga", "Ga", "Ga", "Ga", "Ga", "Ga", "Ga", "Ga", "Ga", "Ga", "Ga", "Ga", "Ga", "Ga", "Ga", "Ga", "Ga", "Ga", "Ga", "Ga", "Ga", "Ga", "Ga", "Ga"], "cartesian_positions_angstrom": [[0.72, 8.047, -16.302], [-1.961, 7.903, -16.096], [-5.298, 6.115, -16.364], [-1.45, 4.159, -16.524], [-3.291, 10.083, -16.671], [0.174, 2.092, -16.122], [2.199, 5.805, -15.779], [-3.831, 3.965, -15.57], [-0.855, 0.105, -15.06], [-0.728, 6.369, -14.398], [0.582, 4.21, -14.796], [-1.002, 10.007, -14.456], [-3.506, 6.408, -14.486], [-3.597, 10.188, -13.963], [-0.129, 8.215, -12.789], [-3.895, 4.312, -12.884], [-4.033, 8.085, -12.695], [-0.04, 0.687, -12.644], [0.1, 3.224, -12.622], [1.927, 8.067, -11.394], [-5.961, 4.047, -11.464], [-1.953, 3.976, -11.414], [-6.011, 7.99, -11.282], [-2.035, 8.029, -11.248], [1.974, 6.046, -9.968], [-2.074, 2.012, -9.93], [-2.003, 10.084, -9.946], [-1.968, 5.978, -9.931], [-5.957, 5.986, -9.898], [-4.03, 10.078, -8.561], [-0.007, 1.994, -8.56], [0.012, 6.015, -8.508], [-0.026, 10.064, -8.491], [-3.968, 5.99, -8.495], [-4.006, 8.046, -7.129], [0.02, 3.993, -7.106], [-0.014, 0.014, -7.101], [-0.013, 8.034, -7.092], [-4.007, 4.017, -7.048], [-6.036, 4.017, -5.662], [2.024, 4.013, -5.678], [2.0, 8.031, -5.669], [-1.983, 4.01, -5.66], [-2.017, 8.032, -5.671], [-2.007, 10.037, -4.256], [-6.022, 6.022, -4.256], [2.007, 6.022, -4.256], [-2.007, 2.007, -4.256], [-2.007, 6.022, -4.256], [0.0, 10.037, -2.844], [-4.015, 6.022, -2.844], [-4.015, 10.037, -2.844], [0.0, 2.007, -2.844], [0.0, 6.022, -2.844], [-4.015, 4.015, -1.422], [-4.015, 8.029, -1.422], [0.0, 0.0, -1.422], [0.0, 4.015, -1.422], [0.0, 8.029, -1.422], [-6.022, 4.015, 0.0], [2.007, 4.015, 0.0], [2.007, 8.029, 0.0], [-2.007, 4.015, 0.0], [-2.007, 8.029, 0.0], [-2.007, 10.037, 1.411], [-6.022, 6.022, 1.411], [2.007, 6.022, 1.411], [-2.007, 2.007, 1.411], [-2.007, 6.022, 1.411], [0.0, 10.037, 2.822], [-4.015, 6.022, 2.822], [-4.015, 10.037, 2.822], [0.0, 2.007, 2.822], [0.0, 6.022, 2.822], [-4.015, 4.015, 4.245], [-4.015, 8.029, 4.245], [0.0, 0.0, 4.245], [0.0, 4.015, 4.245], [0.0, 8.029, 4.245], [-6.018, 4.016, 5.678], [2.001, 4.008, 5.69], [2.016, 8.017, 5.658], [-2.0, 4.017, 5.692], [-2.018, 8.029, 5.671], [1.994, 6.029, 7.078], [-2.026, 6.04, 7.092], [-2.025, 10.036, 7.073], [-1.965, 1.98, 7.064], [-6.016, 6.012, 7.101], [-4.035, 10.012, 8.52], [-0.015, 6.105, 8.494], [0.018, 1.949, 8.54], [-3.994, 1.965, 8.434], [-4.021, 6.049, 8.559], [0.011, 4.054, 9.788], [-4.042, 8.051, 10.018], [-3.945, 3.966, 9.838], [-4.043, 11.975, 10.015], [-0.015, 8.095, 9.996], [1.859, 3.959, 11.352], [-1.929, 11.199, 11.266], [-1.905, 4.032, 11.293], [1.888, 8.023, 11.583], [-1.957, 8.423, 11.559], [-6.189, 5.829, 12.576], [-4.084, 4.08, 12.75], [-4.185, 8.286, 12.968], [-2.068, 2.327, 13.144], [1.354, 5.852, 13.052], [-1.762, 6.085, 12.776], [-7.933, 4.029, 12.878], [-0.363, 4.104, 14.047], [-4.309, 6.168, 14.379], [1.498, 8.167, 14.364], [-2.209, 10.127, 13.672], [-6.983, 6.14, 15.05], [-2.906, 4.005, 15.195], [-4.735, 10.161, 14.909], [-1.04, 7.944, 14.498], [-0.585, 0.592, 16.164], [-4.739, 2.452, 15.971], [1.497, 4.626, 16.056], [-2.456, 6.665, 16.166], [-3.131, 10.52, 16.902], [0.784, 8.621, 16.981], [-5.101, 6.576, 16.969], [-1.004, 4.55, 16.906], [-1.411, 2.337, 18.049], [-5.377, 4.285, 17.956], [0.726, 6.335, 18.016], [-3.385, 8.324, 18.07], [-3.965, 12.204, 18.802], [0.076, 10.385, 18.905], [-5.874, 8.364, 18.952], [-1.865, 6.229, 18.837], [2.554, 6.734, 20.188], [-1.558, 8.749, 19.886], [0.53, 2.667, 19.859], [-3.466, 4.775, 20.123], [-4.047, 8.59, 20.91], [0.022, 6.672, 20.725], [-6.01, 4.56, 20.604], [-2.022, 2.547, 20.746]]}, "structure_relaxed_in_r2scan": {"lattice_angstrom": [[4.015, 8.029, 0.0], [-8.029, 4.015, 0.0], [-5.041, -1.619, 38.605]], "species": ["Ga", "Ga", "Ga", "Ga", "Ga", "Ga", "Ga", "Ga", "Ga", "Ga", "Ga", "Ga", "Ga", "Ga", "Ga", "Ga", "Ga", "Ga", "Ga", "As", "As", "As", "As", "As", "Al", "Al", "Al", "Al", "Al", "As", "As", "As", "As", "As", "Ga", "Ga", "Ga", "Ga", "Ga", "As", "As", "As", "As", "As", "Al", "Al", "Al", "Al", "Al", "As", "As", "As", "As", "As", "Ga", "Ga", "Ga", "Ga", "Ga", "As", "As", "As", "As", "As", "Al", "Al", "Al", "Al", "Al", "As", "As", "As", "As", "As", "Ga", "Ga", "Ga", "Ga", "Ga", "As", "As", "As", "As", "As", "Al", "Al", "Al", "Al", "Al", "As", "As", "As", "As", "As", "Ga", "Ga", "Ga", "Ga", "Ga", "Ga", "Ga", "Ga", "Ga", "Ga", "Ga", "Ga", "Ga", "Ga", "Ga", "Ga", "Ga", "Ga", "Ga", "Ga", "Ga", "Ga", "Ga", "Ga", "Ga", "Ga", "Ga", "Ga", "Ga", "Ga", "Ga", "Ga", "Ga", "Ga", "Ga", "Ga", "Ga", "Ga", "Ga", "Ga", "Ga", "Ga", "Ga", "Ga", "Ga", "Ga", "Ga", "Ga", "Ga"], "cartesian_positions_angstrom": [[0.732, 8.004, -16.471], [-1.96, 7.806, -16.092], [-5.258, 6.033, -16.592], [-1.426, 4.251, -16.465], [-3.16, 10.104, -16.62], [0.109, 2.077, -16.166], [2.251, 5.818, -15.734], [-3.804, 3.928, -15.493], [-0.873, 0.13, -15.039], [-0.515, 6.371, -14.463], [0.659, 4.129, -14.831], [-1.028, 9.988, -14.484], [-3.638, 6.415, -14.559], [-3.61, 10.225, -13.919], [-0.164, 8.202, -12.772], [-3.915, 4.377, -12.83], [-4.049, 8.075, -12.695], [-0.046, 0.686, -12.613], [0.097, 3.216, -12.622], [1.906, 8.066, -11.375], [-5.961, 4.055, -11.423], [-1.954, 3.999, -11.402], [-6.018, 7.993, -11.263], [-2.057, 8.027, -11.232], [1.971, 6.049, -9.955], [-2.082, 2.018, -9.925], [-2.007, 10.084, -9.93], [-1.972, 5.981, -9.914], [-5.959, 5.999, -9.876], [-4.034, 10.083, -8.543], [-0.014, 2.0, -8.545], [0.01, 6.014, -8.49], [-0.03, 10.059, -8.474], [-3.967, 5.994, -8.475], [-4.006, 8.05, -7.121], [0.013, 3.994, -7.096], [-0.021, 0.018, -7.095], [-0.013, 8.031, -7.085], [-4.013, 4.016, -7.041], [-6.042, 4.017, -5.661], [2.021, 4.014, -5.677], [1.996, 8.032, -5.664], [-1.99, 4.009, -5.658], [-2.017, 8.034, -5.668], [-2.007, 10.037, -4.256], [-6.022, 6.022, -4.256], [2.007, 6.022, -4.256], [-2.007, 2.007, -4.256], [-2.007, 6.022, -4.256], [0.0, 10.037, -2.844], [-4.015, 6.022, -2.844], [-4.015, 10.037, -2.844], [0.0, 2.007, -2.844], [0.0, 6.022, -2.844], [-4.015, 4.015, -1.422], [-4.015, 8.029, -1.422], [0.0, 0.0, -1.422], [0.0, 4.015, -1.422], [0.0, 8.029, -1.422], [-6.022, 4.015, 0.0], [2.007, 4.015, 0.0], [2.007, 8.029, 0.0], [-2.007, 4.015, 0.0], [-2.007, 8.029, 0.0], [-2.007, 10.037, 1.411], [-6.022, 6.022, 1.411], [2.007, 6.022, 1.411], [-2.007, 2.007, 1.411], [-2.007, 6.022, 1.411], [0.0, 10.037, 2.822], [-4.015, 6.022, 2.822], [-4.015, 10.037, 2.822], [0.0, 2.007, 2.822], [0.0, 6.022, 2.822], [-4.015, 4.015, 4.245], [-4.015, 8.029, 4.245], [0.0, 0.0, 4.245], [0.0, 4.015, 4.245], [0.0, 8.029, 4.245], [-6.016, 4.016, 5.659], [2.002, 4.008, 5.678], [2.017, 8.016, 5.641], [-2.001, 4.018, 5.68], [-2.022, 8.029, 5.654], [1.996, 6.031, 7.076], [-2.038, 6.041, 7.087], [-2.032, 10.036, 7.062], [-1.966, 1.977, 7.053], [-6.006, 6.007, 7.09], [-4.031, 10.019, 8.506], [-0.022, 6.122, 8.471], [0.029, 1.936, 8.508], [-4.005, 1.954, 8.404], [-4.025, 6.04, 8.56], [0.023, 4.055, 9.737], [-4.01, 8.063, 10.024], [-3.876, 3.935, 9.81], [-3.997, 11.982, 10.012], [-0.03, 8.101, 10.0], [1.86, 4.036, 11.34], [-1.904, 11.256, 11.326], [-1.864, 3.918, 11.271], [1.936, 7.999, 11.536], [-1.948, 8.448, 11.592], [-6.127, 5.854, 12.473], [-3.992, 4.191, 12.71], [-4.186, 8.284, 12.994], [-1.978, 2.365, 13.214], [1.293, 5.849, 13.05], [-1.626, 6.009, 12.683], [-7.912, 4.056, 12.973], [-0.404, 4.175, 14.273], [-4.362, 6.196, 14.392], [1.509, 8.175, 14.307], [-2.221, 10.121, 13.706], [-7.062, 6.08, 14.917], [-2.983, 4.022, 15.209], [-4.773, 10.113, 14.922], [-1.075, 7.914, 14.442], [-0.58, 0.573, 16.174], [-4.728, 2.462, 16.05], [1.467, 4.603, 16.088], [-2.533, 6.686, 16.142], [-3.134, 10.492, 16.897], [0.767, 8.626, 16.972], [-5.191, 6.552, 16.966], [-1.076, 4.582, 16.983], [-1.418, 2.327, 18.059], [-5.319, 4.276, 18.006], [0.76, 6.356, 18.027], [-3.379, 8.306, 18.073], [-3.912, 12.193, 18.762], [0.115, 10.345, 18.968], [-5.863, 8.292, 18.956], [-1.859, 6.236, 18.895], [2.552, 6.705, 20.047], [-1.609, 8.787, 19.902], [0.483, 2.676, 19.923], [-3.501, 4.756, 20.116], [-4.081, 8.646, 21.002], [0.005, 6.684, 20.799], [-6.095, 4.564, 20.613], [-2.059, 2.609, 20.824]]}}, {"contact_face": "(010)", "contact_strains_percent": [0.5, -0.8], "area_angstrom2": 80.6, "formula": "Al20As41Ga84", "electron_barrier_eV": 1.08, "hole_barrier_eV": 0.66, "interface_energy_J_per_m2": 0.84, "rough_electron_barriers_at_the_semiconductors_upper_and_lower_faces_from_the_field_in_its_middle_eV": [0.96, 1.21], "k_mesh": [4, 4, 1], "largest_force_eV_per_angstrom": 0.081, "relaxation_settled": true, "thickest_mixed_layer_angstrom": 0.0, "contact_atoms": 58, "contact_atoms_over_3.6_angstrom_from_the_semiconductors": 37, "structure_from_the_learned_potential": {"lattice_angstrom": [[4.015, 8.029, 0.0], [-8.029, 4.015, 0.0], [-1.224, -3.27, 38.681]], "species": ["Ga", "Ga", "Ga", "Ga", "Ga", "Ga", "Ga", "Ga", "Ga", "Ga", "As", "Ga", "Ga", "Ga", "Ga", "Ga", "Ga", "As", "As", "As", "As", "As", "Al", "Al", "Al", "Al", "Al", "As", "As", "As", "As", "As", "Ga", "Ga", "Ga", "Ga", "Ga", "As", "As", "As", "As", "As", "Al", "Al", "Al", "Al", "Al", "As", "As", "As", "As", "As", "Ga", "Ga", "Ga", "Ga", "Ga", "As", "As", "As", "As", "As", "Al", "Al", "Al", "Al", "Al", "As", "As", "As", "As", "As", "Ga", "Ga", "Ga", "Ga", "Ga", "As", "As", "As", "As", "As", "Al", "Al", "Al", "Al", "Al", "As", "As", "As", "As", "As", "Ga", "Ga", "Ga", "Ga", "Ga", "Ga", "Ga", "Ga", "Ga", "Ga", "Ga", "Ga", "Ga", "Ga", "Ga", "Ga", "Ga", "Ga", "Ga", "Ga", "Ga", "Ga", "Ga", "Ga", "Ga", "Ga", "Ga", "Ga", "Ga", "Ga", "Ga", "Ga", "Ga", "Ga", "Ga", "Ga", "Ga", "Ga", "Ga", "Ga", "Ga", "Ga", "Ga", "Ga", "Ga", "Ga", "Ga", "Ga", "Ga", "Ga", "Ga", "Ga", "Ga"], "cartesian_positions_angstrom": [[-2.287, 1.854, -15.348], [-6.256, 5.173, -15.588], [-1.824, 6.078, -15.671], [-2.146, 10.418, -15.554], [2.062, 6.1, -15.65], [0.221, 4.291, -15.4], [-0.53, 8.475, -15.315], [-4.023, 3.862, -15.113], [-4.144, 6.459, -14.857], [-0.092, 2.08, -14.206], [-4.088, 10.221, -14.101], [0.06, 6.391, -13.877], [-4.06, 8.051, -12.927], [-0.023, 4.154, -12.677], [-3.943, 3.191, -12.707], [-0.01, 0.139, -12.656], [0.032, 8.655, -12.572], [-2.084, 8.045, -11.407], [-5.949, 3.99, -11.4], [-5.98, 8.026, -11.38], [-2.044, 3.988, -11.337], [2.026, 8.071, -11.234], [-2.043, 6.039, -9.978], [-5.969, 6.003, -9.97], [2.006, 6.0, -9.923], [-2.071, 10.038, -9.946], [-1.958, 2.037, -9.842], [-0.025, 6.019, -8.554], [-0.027, 10.04, -8.54], [-4.006, 6.03, -8.515], [-4.035, 10.045, -8.493], [0.069, 2.011, -8.502], [-0.006, 8.032, -7.115], [0.01, 4.028, -7.097], [-4.018, 4.009, -7.1], [-4.014, 8.032, -7.083], [-4.01, 12.053, -7.075], [-6.014, 4.014, -5.659], [2.009, 4.019, -5.66], [1.998, 8.031, -5.672], [-2.004, 4.012, -5.674], [-2.002, 8.028, -5.668], [-2.007, 10.037, -4.256], [-6.022, 6.022, -4.256], [2.007, 6.022, -4.256], [-2.007, 2.007, -4.256], [-2.007, 6.022, -4.256], [0.0, 10.037, -2.844], [-4.015, 6.022, -2.844], [-4.015, 10.037, -2.844], [0.0, 2.007, -2.844], [0.0, 6.022, -2.844], [-4.015, 4.015, -1.422], [-4.015, 8.029, -1.422], [0.0, 0.0, -1.422], [0.0, 4.015, -1.422], [0.0, 8.029, -1.422], [-6.022, 4.015, 0.0], [2.007, 4.015, 0.0], [2.007, 8.029, 0.0], [-2.007, 4.015, 0.0], [-2.007, 8.029, 0.0], [-2.007, 10.037, 1.411], [-6.022, 6.022, 1.411], [2.007, 6.022, 1.411], [-2.007, 2.007, 1.411], [-2.007, 6.022, 1.411], [0.0, 10.037, 2.822], [-4.015, 6.022, 2.822], [-4.015, 10.037, 2.822], [0.0, 2.007, 2.822], [0.0, 6.022, 2.822], [-4.015, 4.015, 4.245], [-4.015, 8.029, 4.245], [0.0, 0.0, 4.245], [0.0, 4.015, 4.245], [0.0, 8.029, 4.245], [-6.021, 4.023, 5.682], [2.004, 4.0, 5.68], [2.013, 8.021, 5.674], [-2.005, 4.021, 5.682], [-2.011, 8.023, 5.678], [1.987, 6.01, 7.069], [-2.026, 10.038, 7.064], [-1.959, 2.002, 7.064], [-2.022, 6.025, 7.098], [-6.002, 6.019, 7.106], [-3.996, 1.992, 8.437], [-0.012, 6.007, 8.502], [-4.043, 9.979, 8.5], [0.028, 1.984, 8.542], [-4.008, 6.072, 8.575], [-0.057, 8.03, 9.88], [3.951, 7.963, 9.904], [0.04, 4.012, 9.945], [-4.01, 3.998, 9.853], [-4.067, 8.065, 10.083], [-6.003, 3.02, 11.19], [1.811, 8.119, 11.469], [-1.927, 8.424, 11.535], [1.918, 4.151, 11.602], [-1.941, 3.804, 11.436], [0.101, 0.209, 12.528], [-4.288, 4.552, 12.459], [-3.985, 7.784, 13.123], [-0.197, 7.546, 13.35], [2.033, 6.152, 13.216], [-1.803, 1.958, 13.271], [-6.252, 6.084, 13.167], [-0.091, 4.144, 13.342], [-0.484, 10.147, 13.32], [-2.2, 5.79, 13.328], [-3.192, 10.163, 13.806], [2.872, 6.376, 15.694], [-0.873, 8.141, 15.751], [1.071, 2.227, 15.592], [-2.926, 4.175, 15.44], [0.624, 4.936, 15.678], [-3.245, 6.878, 15.593], [-1.397, 1.011, 15.588], [-5.307, 2.83, 15.706], [-5.345, 7.906, 16.96], [-1.379, 5.805, 17.186], [-7.366, 3.958, 17.032], [-3.383, 1.78, 17.228], [-3.044, 9.239, 16.98], [0.995, 7.148, 17.36], [-4.899, 5.206, 16.991], [-1.039, 3.161, 17.07], [2.033, 4.118, 19.376], [-1.732, 6.252, 19.617], [0.03, 0.175, 19.486], [-4.125, 2.248, 19.588], [-0.369, 2.824, 19.447], [-4.317, 4.867, 19.413], [1.514, 6.744, 19.815], [-2.343, 8.828, 19.375], [-6.346, 5.864, 20.886], [-2.263, 3.994, 20.859], [-4.269, 9.861, 20.715], [-0.384, 8.047, 21.136], [-3.996, 7.133, 20.762], [0.245, 4.822, 21.368], [-6.015, 3.274, 21.17], [-2.032, 1.226, 20.914]]}, "structure_relaxed_in_r2scan": {"lattice_angstrom": [[4.015, 8.029, 0.0], [-8.029, 4.015, 0.0], [-1.147, -3.259, 38.744]], "species": ["Ga", "Ga", "Ga", "Ga", "Ga", "Ga", "Ga", "Ga", "Ga", "Ga", "As", "Ga", "Ga", "Ga", "Ga", "Ga", "Ga", "As", "As", "As", "As", "As", "Al", "Al", "Al", "Al", "Al", "As", "As", "As", "As", "As", "Ga", "Ga", "Ga", "Ga", "Ga", "As", "As", "As", "As", "As", "Al", "Al", "Al", "Al", "Al", "As", "As", "As", "As", "As", "Ga", "Ga", "Ga", "Ga", "Ga", "As", "As", "As", "As", "As", "Al", "Al", "Al", "Al", "Al", "As", "As", "As", "As", "As", "Ga", "Ga", "Ga", "Ga", "Ga", "As", "As", "As", "As", "As", "Al", "Al", "Al", "Al", "Al", "As", "As", "As", "As", "As", "Ga", "Ga", "Ga", "Ga", "Ga", "Ga", "Ga", "Ga", "Ga", "Ga", "Ga", "Ga", "Ga", "Ga", "Ga", "Ga", "Ga", "Ga", "Ga", "Ga", "Ga", "Ga", "Ga", "Ga", "Ga", "Ga", "Ga", "Ga", "Ga", "Ga", "Ga", "Ga", "Ga", "Ga", "Ga", "Ga", "Ga", "Ga", "Ga", "Ga", "Ga", "Ga", "Ga", "Ga", "Ga", "Ga", "Ga", "Ga", "Ga", "Ga", "Ga", "Ga", "Ga"], "cartesian_positions_angstrom": [[-2.338, 1.873, -15.309], [-6.298, 5.144, -15.591], [-1.867, 6.116, -15.659], [-2.171, 10.424, -15.596], [2.056, 6.073, -15.619], [0.16, 4.301, -15.414], [-0.545, 8.458, -15.349], [-4.027, 3.939, -15.12], [-4.195, 6.543, -14.942], [-0.12, 2.106, -14.203], [-4.08, 10.249, -14.086], [0.013, 6.38, -13.833], [-4.056, 8.061, -12.943], [-0.012, 4.161, -12.631], [-3.927, 3.159, -12.735], [0.003, 0.167, -12.636], [0.071, 8.635, -12.567], [-2.072, 8.026, -11.415], [-5.93, 3.982, -11.4], [-5.96, 8.009, -11.36], [-2.052, 3.977, -11.317], [2.047, 8.061, -11.204], [-2.04, 6.03, -9.971], [-5.956, 5.985, -9.96], [2.022, 5.991, -9.909], [-2.064, 10.024, -9.953], [-1.95, 2.033, -9.827], [-0.02, 6.013, -8.544], [-0.026, 10.034, -8.528], [-3.998, 6.024, -8.495], [-4.019, 10.035, -8.479], [0.08, 2.007, -8.488], [-0.002, 8.026, -7.113], [0.015, 4.024, -7.093], [-4.018, 4.002, -7.095], [-4.008, 8.026, -7.076], [-4.005, 12.048, -7.073], [-6.014, 4.014, -5.658], [2.011, 4.02, -5.66], [2.002, 8.03, -5.673], [-2.003, 4.011, -5.675], [-1.997, 8.026, -5.666], [-2.007, 10.037, -4.256], [-6.022, 6.022, -4.256], [2.007, 6.022, -4.256], [-2.007, 2.007, -4.256], [-2.007, 6.022, -4.256], [0.0, 10.037, -2.844], [-4.015, 6.022, -2.844], [-4.015, 10.037, -2.844], [0.0, 2.007, -2.844], [0.0, 6.022, -2.844], [-4.015, 4.015, -1.422], [-4.015, 8.029, -1.422], [0.0, 0.0, -1.422], [0.0, 4.015, -1.422], [0.0, 8.029, -1.422], [-6.022, 4.015, 0.0], [2.007, 4.015, 0.0], [2.007, 8.029, 0.0], [-2.007, 4.015, 0.0], [-2.007, 8.029, 0.0], [-2.007, 10.037, 1.411], [-6.022, 6.022, 1.411], [2.007, 6.022, 1.411], [-2.007, 2.007, 1.411], [-2.007, 6.022, 1.411], [0.0, 10.037, 2.822], [-4.015, 6.022, 2.822], [-4.015, 10.037, 2.822], [0.0, 2.007, 2.822], [0.0, 6.022, 2.822], [-4.015, 4.015, 4.245], [-4.015, 8.029, 4.245], [0.0, 0.0, 4.245], [0.0, 4.015, 4.245], [0.0, 8.029, 4.245], [-6.021, 4.021, 5.668], [2.006, 4.001, 5.667], [2.013, 8.022, 5.659], [-2.008, 4.022, 5.672], [-2.013, 8.019, 5.663], [1.98, 6.015, 7.063], [-2.03, 10.033, 7.056], [-1.963, 2.001, 7.06], [-2.033, 6.024, 7.097], [-5.994, 6.017, 7.098], [-4.004, 1.981, 8.413], [-0.021, 6.017, 8.486], [-4.05, 9.99, 8.48], [0.036, 1.99, 8.515], [-4.013, 6.065, 8.579], [-0.096, 8.033, 9.89], [3.986, 7.979, 9.885], [0.053, 4.022, 9.924], [-3.998, 3.969, 9.852], [-4.078, 8.081, 10.075], [-6.0, 3.018, 11.19], [1.828, 8.118, 11.419], [-1.947, 8.406, 11.56], [1.912, 4.208, 11.614], [-1.943, 3.811, 11.404], [0.091, 0.249, 12.484], [-4.268, 4.598, 12.477], [-4.015, 7.778, 13.171], [-0.15, 7.608, 13.414], [2.058, 6.186, 13.248], [-1.836, 1.964, 13.297], [-6.267, 6.084, 13.17], [-0.12, 4.104, 13.351], [-0.452, 10.174, 13.304], [-2.106, 5.867, 13.212], [-3.174, 10.179, 13.756], [2.865, 6.394, 15.71], [-0.9, 8.076, 15.772], [1.076, 2.252, 15.576], [-2.91, 4.11, 15.305], [0.648, 4.953, 15.654], [-3.235, 6.791, 15.542], [-1.379, 1.012, 15.582], [-5.315, 2.779, 15.687], [-5.346, 7.875, 16.986], [-1.392, 5.775, 17.18], [-7.378, 3.956, 17.04], [-3.393, 1.726, 17.232], [-3.067, 9.19, 16.936], [0.992, 7.108, 17.435], [-4.888, 5.143, 16.977], [-1.06, 3.174, 17.077], [2.03, 4.168, 19.385], [-1.753, 6.234, 19.625], [0.01, 0.168, 19.495], [-4.125, 2.229, 19.597], [-0.417, 2.804, 19.452], [-4.312, 4.876, 19.412], [1.482, 6.723, 19.91], [-2.327, 8.815, 19.338], [-6.323, 5.953, 20.916], [-2.284, 3.984, 20.893], [-4.234, 9.887, 20.786], [-0.406, 8.068, 21.198], [-3.99, 7.171, 20.787], [0.242, 4.798, 21.439], [-6.02, 3.379, 21.241], [-2.042, 1.249, 20.953]]}}], "notes_on_the_results": {"notes": ["along (001) this ordered alloy is a stack of pure planes, and the search tried only three of each face's four endings, so which parent compound's layer meets the contact, and a surplus of up to a plane, may come from that limit or from only a slight preference"]}, "run_times": ["structure search with the learned potential PET-MAD, 2 runs (143 to 145 atoms): 657 to 761 s each on 16 vCPUs (AMD EPYC).", "r²SCAN relaxation in our DFT code, 2 runs (143 to 145 atoms): 152 to 184 s each on 16 vCPUs (AMD EPYC).", "r²SCAN single point in our DFT code (143 atoms): 514 s on 60 vCPUs (AMD EPYC).", "r²SCAN single point in our DFT code (145 atoms): 217 s on 60 vCPUs (AMD EPYC)."]}